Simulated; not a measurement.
{"step": "Si2H6* + Br* → SiH3SiH2* + HBr*", "face": "TaSi₂(10-12)", "about": "Part of a network of reactions for the thermal atomic layer deposition of TaSi2 on itself. The slab was cut from the crystal at rev-vdW-DF2's lattice (a = 4.800, c = 6.586 Å), and is 7.6 Å thick, with its lowest 52% of atoms held and Si outermost. In rev-vdW-DF2 it had the lowest surface energy of 24 endings of 6 low-index faces that aren't polar, each in its smallest cell, at chemical potentials midway between those of the film's equilibria with its two neighbouring solids. In rev-vdW-DF2's tests of this slab with Cl, CO and an adatom, a finer k-mesh than the energies' moved an energy of adsorption by up to 0.009 eV (0.6%), a wider cell (where the site was the same) by 0.01 eV (0.7%), and more held layers by 0.06 eV (3.8%), where the percentages are of those energies' mean size.", "method": "Plane-wave PAW DFT in our DFT code. rev-vdW-DF2 made the structures and vibrations, from starts that learned potentials proposed, and r²SCAN+rVV10, optB88-vdW and RPBE are single points on those structures. optB88-vdW is close kin to rev-vdW-DF2, so their agreement shows little, and RPBE has no dispersion, so it binds large fragments too weakly. A star marks what is adsorbed. Each fragment is alone in its cell on a clean face, where a film that grows is crowded and rough. Energies are electronic, with no zero-point energy unless they say so. The slab is Ta27Si60, with its lowest 45 atoms held, in a cell of 1.53 nm² by 25 Å, with a dipole correction. Its k-mesh is 2×2 shifted for structures and 3×3 shifted for energies, which are extrapolated from a Gaussian smearing of 0.2 eV. Each energy had a search for lower electronic states. rev-vdW-DF2's also tested for a magnet, and the other methods have spin only where it found one. Wavenumbers are with the slab held still, so by the reduced mass the stretch of a bond to one of its atoms is too low, by up to about half where that atom is much the lighter. Reactants and products are each at their lowest found, and apart, from runs that aren't among those timed here. For a metal complex that any cycle doses, a whole silane, H2, O2, O3 and N2O, that is only among the forms in which it lands from the gas. Atoms count as bonded within 1.22 times the sum of their covalent radii plus 0.1 Å, and hollows of different stacking aren't told apart.", "search": "The learned potential PET-MAD began 18 scans and 40 guesses with the bonds half made, and refined the lowest, which it also tried at 24 other places. Another learned potential climbed from 32 copies of the lowest tops. DFT tried 3 of the lowest paths, and a lower one may exist. Moves between sites and conformers are taken to be faster than the step. One calculator jumped between all these structures, which is the likely cause of any warning on its trajectory's energy.", "known_errors": ["Against 15 barriers of small molecules on Ru, Rh, Ir and NiAl, derived from measurements (three are those of functionals that match molecular beams, one of them RPBE), the mean absolute error was 0.41 eV (46% of the mean size) in rev-vdW-DF2, 0.50 (55%) in r²SCAN+rVV10, 0.35 (39%) in optB88-vdW and 0.16 (18%) in RPBE. On average rev-vdW-DF2 put the 7 from the gas 0.56 eV (77%) too low, the 5 splittings on the surface 0.29 eV (31%) too low and the 3 recombinations 0.28 eV (22%) too high. In rev-vdW-DF2, 29 differences between them of over 0.2 eV (0.87 on average) were 58% off, and 86% had the right sign. So rev-vdW-DF2 missed our pass mark (0.2 eV and 25%, with differences under 50% off and 85% right in sign). RPBE met it. Trends between faces are barely tested. No measured case had a halogen, a precursor or a large ligand, or was on Mo or a silicide.", "A random 162 steps were searched again on PET-MAD alone, about three times as hard and from another seed. In rev-vdW-DF2 its top was over 0.1 eV lower (about 14% of a typical barrier) in 24, and that much higher in 11. Only 10 of the lower ones were converged saddles that lead to the products, and those were at most 0.5 eV lower.", "As a test of the program alone, VASP made r²SCAN+rVV10 single points on the same structures for 1099 steps of smaller fragments without spin. Its barriers differed from our DFT code's by a mean 0.004 eV (0.6% of their mean size), and by at most 0.03."], "outcome": "The top is a saddle that was converged on DFT's forces, with a negative curvature along its mode. DFT relaxations from its two sides gave the structures before and after it. Those could stop at 0.05 eV/Å, so either may be a shelf and no true minimum.", "top_above_the_reactants_eV": {"rev-vdW-DF2": 1.39, "r²SCAN+rVV10": 1.65, "optB88-vdW": 1.34, "RPBE": 1.31, "range": "0.34 eV, 24% of their mean size (0.31 eV without RPBE)"}, "rates": {"about": "By transition-state theory, at kT/h over the highest in free energy of the top and the two sides, with no tunnelling, diffusion or count of equivalent paths. Where two fragments meet, a constant is per site, and is to be multiplied by both coverages. The adsorbate's atoms vibrate harmonically on a rigid slab, with imaginary modes and those under 50 cm⁻¹ raised to that, which understates the entropy of what is loosely bound.", "°C": [200, 300, 400], "forward": {"rev-vdW-DF2_zero_point_change_to_the_top_eV": -0.11, "rev-vdW-DF2_prefactor_over_the_top_at_300_°C_per_s": "3.2e+13", "log10_rate_constant_per_s": {"rev-vdW-DF2": [-0.2, 2.3, 4.0], "r²SCAN+rVV10": [-3.0, 0.0, 2.0], "optB88-vdW": [0.3, 2.7, 4.3], "RPBE": [0.6, 3.0, 4.6], "range": [3.6, 3.0, 2.6], "range_without_RPBE": [3.3, 2.7, 2.3]}}, "backward": {"rev-vdW-DF2_zero_point_change_to_the_top_eV": 0.01, "rev-vdW-DF2_prefactor_over_the_top_at_300_°C_per_s": "5.8e+12", "log10_rate_constant_per_s": {"rev-vdW-DF2": [9.5, 10.1, 10.5], "r²SCAN+rVV10": [8.1, 8.9, 9.5], "optB88-vdW": [11.2, 11.5, 11.7], "RPBE": [8.6, 9.3, 9.8], "range": [3.1, 2.6, 2.2], "range_without_RPBE": [3.1, 2.6, 2.2]}}}, "in_rev-vdW-DF2": {"apart": {"Si2H6*": "Si to 1 Si and 2 Ta; H to 1 Ta; Si to 1 Si and 1 Ta; H to 1 Si", "Br*": "Br to 1 Si and 1 Ta", "HBr*": "no bond to the slab", "SiH3SiH2*": "Si to 2 Si and 1 Ta; H to 1 Ta (×3); Si to 2 Si and 2 Ta"}, "along_the_path": {"before": {"eV_against_the_top_on_the_structures_mesh": -1.1, "parting_Si1–H3_Å": 1.77, "forming_H3–Br9_Å": 3.76, "bonded": "Si to 1 Si and 1 Ta; H to 1 Si; Si to 1 Si and 2 Ta; H to 1 Ta; Br to 1 Si"}, "top": {"eV_against_the_top_on_the_structures_mesh": 0.0, "parting_Si1–H3_Å": 2.69, "forming_H3–Br9_Å": 1.77, "bonded": "Si to 1 Si and 1 Ta; H to 1 Si; Si to 1 Si and 2 Ta; H to 1 Ta"}, "after": {"eV_against_the_top_on_the_structures_mesh": -0.23, "parting_Si1–H3_Å": 3.08, "forming_H3–Br9_Å": 1.46, "bonded": "Si to 1 Si and 1 Ta; Si to 1 Si and 2 Ta; H to 1 Ta"}}, "at_the_top": {"bonds_to_the_slab_Å": {"Si1–Si(s)": [2.36], "Si1–Ta(s)": [2.61], "H3–Si(s)": [1.84], "Si5–Ta(s)": [2.66, 2.77], "Si5–Si(s)": [2.79], "H7–Ta(s)": [1.92]}, "own_bonds_Å": {"Si1–H2": 1.5, "Si1–H4": 1.5, "Si1–Si5": 2.89, "Si5–H6": 1.51, "Si5–H7": 1.66, "Si5–H8": 1.51, "H3–Br9": 1.77}, "bader_charge_e": -0.68, "bader_charges_e": {"Si1": 1.28, "H2": -0.63, "H3": -0.01, "H4": -0.63, "Si5": 1.51, "H6": -0.64, "H7": -0.6, "H8": -0.63, "Br9": -0.35}, "work_function_eV": {"clean": 4.94, "with_it": 5.01}, "d_band_centre_of_the_bonded_atoms_when_clean_eV": 0.62, "largest_move_of_a_slab_atom_Å": 0.25, "wavenumbers_cm-1": "708i 31 56 79 121 128 170 206 269 318 451 458 484 486 557 597 645 678 802 899 917 1257 1409 2036 2048 2112 2128"}}, "run_times": ["a search for a fragment's poses with the learned potential PET-MAD (95 atoms): 487 s on 16 vCPUs (AMD EPYC).", "a search for a step's saddles with the learned potential PET-MAD (96 atoms): 2,023 s on 16 vCPUs (AMD EPYC).", "rev-vdW-DF2 search for a saddle and its ends in our DFT code, with the learned potential PET-MAD choosing the steps, 2 runs (96 atoms): 881 to 4,033 s each on 16 vCPUs (AMD EPYC).", "rev-vdW-DF2 relaxation of a slab in our DFT code (87 atoms): 36 s on 16 vCPUs (AMD EPYC).", "rev-vdW-DF2 single point on a slab in our DFT code, with a search for lower electronic states, 3 runs (87 to 96 atoms): 24 to 438 s each on 16 vCPUs (AMD EPYC).", "r²SCAN+rVV10 single point on a slab in our DFT code, with a search for lower electronic states, 2 runs (87 to 96 atoms): 135 to 271 s each on 16 vCPUs (AMD EPYC).", "optB88-vdW single point on a slab in our DFT code, with a search for lower electronic states, 2 runs (87 to 96 atoms): 43 to 117 s each on 16 vCPUs (AMD EPYC).", "RPBE single point on a slab in our DFT code, with a search for lower electronic states, 2 runs (87 to 96 atoms): 48 to 61 s each on 16 vCPUs (AMD EPYC).", "searches for saddles and their ends with a learned potential, and not DFT (96 atoms): 17 s on one shared H100.", "rev-vdW-DF2 force constants of an adsorbate by finite differences in our DFT code, 2 runs (96 atoms): 564 to 638 s each on 16 vCPUs (AMD EPYC)."]}